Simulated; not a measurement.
{"formula": "Ge", "space_group": "Fd-3m", "property": "the band gap in LAK, TASK, mTASK or HLE17, semilocal stand-ins for a hybrid", "method": {"name": "a meta-GGA made for gaps, starting from the crystal as relaxed in r²SCAN", "program": "VASP 6.6.1", "settings": {"functional": "HLE17"}, "run_in": "HLE17", "in_general": "Each meta-GGA is self-consistent on the ground state's structure and magnetic order, without spin–orbit coupling. In our tests against measured gaps, mean errors for s–p semiconductors and wide-gap insulators were: TASK +0.1 and −0.5 eV, mTASK +0.4 and +0.5, LAK −0.2 and −2.4, HLE17 −0.3 and −1.7, and r²SCAN −0.6 and −2.5. All were low for oxides with empty d shells, and TASK averaged −0.7 in oxides and fluorides. VASP gives the levels, and our own scripts find the band edges. Any check in GPAW calls Libxc through a wrapper of our own for LAK and HLE17, and makes some of its PAW files afresh.", "caveats": ["HLE17's authors scaled its exchange and correlation empirically, partly to match semiconductors' measured band gaps, and this crystal may have been among those used."]}, "values": {"band_gap_in_HLE17_in_eV": 0, "excess_of_the_least_direct_gap_over_the_band_gap_in_HLE17_in_eV": null}, "structure": {"origin_choice": 2, "cell": {"a": 5.673}, "sites": [["Ge", "8a", 0.125, 0.125, 0.125]], "relaxed_in": "r²SCAN", "starting_structure": "a measured one from the Crystallography Open Database"}, "notes_on_the_results": {"notes": ["Band gap in HLE17, by VASP, on the structure that r²SCAN gave: none, or under 0.05 eV, as the valence and conduction bands touch or nearly do. Both edges are at Γ. The bands cross or nearly do, for instance at Γ.", "Band gap in r²SCAN itself, by our DFT code in the ground state: 0.37 eV, direct, at Γ."]}, "run_times": {"this_calculation": ["VASP, HLE17 ground state and band-edge search (2 atoms, 7×7×7 k-mesh): 86 s on 16 vCPUs (Intel Xeon)."]}}